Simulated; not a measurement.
{"formula": "SrNiSn", "space_group": "C2/m", "property": "plasma frequency and Fermi velocity", "method": {"name": "r²SCAN", "program": "The DFT code and BoltzTraP2 26.3.1", "known_error": "In our tests on 28 metals, its plasma frequencies missed the measured ones by 13% in the median and were mostly too high, most of all in the magnets Fe and FeSn, at 1.7 and 2.6 times the measured."}, "notes": ["BoltzTraP2 interpolated the bands from 1101 irreducible k-points. The sums over the Fermi surface are at 300 K, without spin–orbit coupling. The plasma frequency is Drude's, unscreened. All electrons are taken to have one mean free path λ, which isn't calculated. Correlations that make electrons heavier are left out."], "values": {"plasma_frequency_eV": 3.22, "rms_fermi_velocity_1e5_m_per_s": 4.0, "resistivity_times_mean_free_path_1e-16_ohm_m2": 21.1, "lowest_plasma_frequency_eV": 2.1, "highest_plasma_frequency_eV": 3.92, "resistivity_times_mean_free_path_along_best_axis_1e-16_ohm_m2": 14.1, "resistivity_times_mean_free_path_along_worst_axis_1e-16_ohm_m2": 41.1}, "structure": {"cell": {"a": 12.326, "b": 4.4, "c": 5.682, "beta": 101.77}, "sites": [["Sr", "4i", 0.1153, 0, 0.3189], ["Ni", "4i", 0.2075, 0, 0.8871], ["Sn", "4i", 0.3912, 0, 0.1813]], "relaxed_in": "r²SCAN", "starting_structure": "a calculated one from the Open Quantum Materials Database"}, "ground_state": {"method": "r²SCAN", "program": "dft", "energy_above_hull_meV_per_atom": 50, "magnetic_order": "none"}, "notes_on_the_results": {"notes": ["The plasma frequency is 3.92 eV along b, 3.36 at 4° from the normal to the bc plane and 2.10 at 4° from c, with a root mean square of 3.22. On their own k-mesh, these sums have 0.62 states per eV and atom at the Fermi level.", "The resistivity times λ is 14.1 × 10⁻¹⁶ Ω m² along b, 21.4 normal to the bc plane and 41.1 along c, with a harmonic mean of 21.1.", "The remaining notes are on the crystal's structure and ground state.", "Another structure of this formula, one from OQMD in space group P2_1/c, lies 10 meV per atom below the crystal."]}, "run_times": {"this_property": ["r²SCAN single point with band energies, 5 runs (6 atoms, 360 k-points): from 11 s (bands at 146 k-points) to 24 s (bands at 1,101 k-points) on 16 vCPUs (AMD EPYC), summing to 75 s.", "BoltzTraP2, band interpolation and Boltzmann transport, 3 runs (6 atoms, 4 bands): from 4 s (146 irreducible k-points) to 8 s (1,101 irreducible k-points) on 4 vCPUs (AMD EPYC), summing to 17 s.", "Together these used 21 vCPU-minutes."]}}